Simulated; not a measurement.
{"formula": "SbSeI", "space_group": "Pnma", "property": "relaxed structure and ground state", "method": {"name": "r²SCAN", "program": "dft", "spin_orbit_shift_from": {"band gap": "r²SCAN+SOC", "formation energy": "r²SCAN+SOC"}, "in_general": "The crystal is relaxed with density functional theory in a plane-wave PAW code, using r²SCAN, a meta-GGA functional, with spin. DFT starts from a learned potential's guess (PET-MAD or PET-OMat) where that lies near the starting structure, and from the starting structure too where the guess goes far. A few collinear magnetic orders are tried wherever a moment survives, and the relaxation keeps the starting symmetry unless such an order lowers it. All this is at 0 K, for perfectly ordered crystals, without zero-point energy, spin–orbit coupling, a Hubbard U or long-range dispersion forces."}, "values": {"volume_Å3_per_atom": 33.88, "density_g_per_cm3": 5.35, "formation_energy_eV_per_atom": -0.363, "cohesive_energy_eV_per_atom": 2.47, "band_gap_eV": 1.69, "least_direct_gap_eV": 1.73, "formation_energy_with_spin_orbit_eV_per_atom": -0.35, "band_gap_with_spin_orbit_eV": 1.51, "magnetic_order": "none"}, "structure": {"cell": {"a": 9.069, "b": 4.172, "c": 10.745}, "sites": [["Sb", "4c", 0.1058, 0.25, 0.1296], ["Se", "4c", 0.3376, 0.25, 0.4591], ["I", "4c", 0.0204, 0.25, 0.6792]], "relaxed_in": "r²SCAN", "starting_structure": "a measured one from the Crystallography Open Database", "before_relaxation": {"space_group": "Pnma", "cell": {"a": 8.698, "b": 4.127, "c": 10.412}, "sites": [["Sb", "4c", 0.1183, 0.25, 0.1285], ["Se", "4c", 0.3346, 0.25, 0.4518], ["I", "4c", 0.0156, 0.25, 0.6735]]}}, "measured": ["Measured at an unlisted temperature: a = 8.698 Å, b = 4.127 Å and c = 10.412 Å (Ibanez et al., Journal of Solid State Chemistry, 1983; COD 1008204). The relaxed volume is 8.8% larger. In the measured cell, the relaxed fractional coordinates put every atom within 0.11 Å of its measured place."], "notes_on_the_results": {"notes": ["Relaxed SbSeI: space group Pnma, 12 atoms in the primitive cell, 33.88 Å³ per atom, 5.35 g/cm³", "Neighbours: Sb has 3 Se (1 at 2.61 and 2 at 2.82 Å) and 2 I at 3.14 Å. Se has 3 Sb (1 at 2.61 and 2 at 2.82 Å). I has 2 Sb at 3.14 Å (83° apart). The shortest Sb–Sb distance is 3.97 Å.", "The strongest bonds, judged by their lengths, form chains, and the shortest contact between those is Se–I at 3.72 Å.", "Formation energy: −0.363 eV per atom, from rhombohedral Sb (space group R-3m), trigonal Se (space group P3_121) and solid I₂ (space group Cmce).", "Magnetism: no moments survive from a start with parallel spins.", "Band gap (r²SCAN): 1.69 eV, indirect, from a point near k = (0.36, 0, 0.13) to the zone-boundary point k = (0.5, 0, 0.5). At their nearest, the two edges' k-points lie 0.24 Å⁻¹ apart. The least direct gap is 1.73 eV, at a point near k = (0.29, 0, 0.37). Here k is in the reciprocal axes of the conventional cell.", "Band gap in r²SCAN, with spin–orbit coupling: 1.51 eV, against 1.69 eV without it. With it the least direct gap is 1.56 eV.", "In r²SCAN the coupling raises the formation energy by 0.013 eV per atom, to −0.350."]}, "run_times": {"this_calculation": ["r²SCAN single point, 2 runs (12 atoms): 12 s (16 k-points) and 68 s (36 k-points, spin-polarised) on 4 vCPUs (Intel Xeon).", "r²SCAN relaxation (12 atoms, 36 k-points, 10 steps): 3.0 min on 4 vCPUs (Intel Xeon).", "r²SCAN relaxation (12 atoms, 96 k-points, 2 steps): 22 s on 16 vCPUs (Intel Xeon).", "r²SCAN single point with band energies, 3 runs (12 atoms, 24 k-points): from 7 s (bands at 54 k-points) to 17 s (bands at 52 k-points) on 16 vCPUs, summing to 31 s.", "r²SCAN single point with band energies (12 atoms, 24 k-points, bands at 6 k-points): 19 s on 4 vCPUs (Intel Xeon).", "r²SCAN+SOC single point with band energies, 2 runs (12 atoms, 16 k-points): 52 s (bands at 17 k-points) and 11 min (with a search for the band edges over many further k-points) on 16 vCPUs (AMD EPYC).", "Together these used 3.7 vCPU-hours."]}}